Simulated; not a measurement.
{"formula": "CaAgAu2Al2", "space_group": "P-3m1", "property": "orbital make-up of the electronic states", "method": {"name": "r²SCAN, with Löwdin's projections of the states", "program": "our DFT code", "known_error": "In our tests on 61 crystals, our DFT code and VASP agreed within 0.05 eV on a centre and 1 point on a share nine times in ten, but another choice of orbitals often changes a share by 10 to 60% of itself, and typically moves a centre by 0.1 eV, or by 0.3 for an early metal's d and 0.7 for a metal's p."}, "notes": ["Our DFT code projects the states on free atoms' orbitals, made orthogonal by Löwdin's method, and our own script averages over energy, so counts and shares are approximate.", "A shell's centre is the mean energy of the middle 80% of its filled states, over all its element's atoms, and its marks are the means around their 10% and 90% points. Its count includes its share of the bonds, so a formally empty shell has one too.", "Energies are from the Fermi level, and states are counted down to −12 eV, or −17 for Al 3p. A shell may have gaps between its marks, so its centre is a mean and needn't be a level. Weight in a distant band can pull a mark far out, and the centre too.", "Densities of states are of both spins, and are converged to about 5%, except beside narrow peaks and in dips. Those at the Fermi level are averaged over about 0.1 eV, so beside a steep edge they take in its tail.", "The rest of the states lies in shells that aren't named, such as most elements' outer s, or in no orbital, as between the atoms. Most metals' empty p shells aren't projected on, so their neighbours' counts and shares take in part of that weight.", "The empty d shell of Ca is projected on for the shares, and not for the counts.", "The d shell of Ca is wide enough to take in part of the neighbours' states, so its weight at the Fermi level can be too high.", "These states are calculated without spin–orbit coupling, which would split Au 5d."], "values": {"filled_shells": {"Ag 4d": {"electrons_per_atom": 9.8, "centre_eV": -5.42, "lower_mark_eV": -6.9, "upper_mark_eV": -4.1}, "Au 5d": {"electrons_per_atom": 9.6, "centre_eV": -5.42, "lower_mark_eV": -6.6, "upper_mark_eV": -4.2}, "Al 3p": {"electrons_per_atom": 2.6, "centre_eV": -3.41, "lower_mark_eV": -7.3, "upper_mark_eV": -0.5}}, "states_at_the_fermi_level_per_eV_per_atom": 0.34, "mean_states_per_eV_per_atom_in_ranges_from_the_fermi_level": {"−1.5 to 0 eV": 0.35, "−0.3 to 0 eV": 0.34, "0 to 0.3 eV": 0.31, "0 to 1.5 eV": 0.33}, "shares_at_the_fermi_level_percent": {"Al 3p": 48, "Ca 3d": 18, "Au 5d": 8, "Ag 4d": 3, "the rest": 23}, "states_at_the_fermi_level_per_eV_per_atom_of_its_element": {"Ca 3d": 0.37, "Ag 4d": 0.059, "Au 5d": 0.08, "Al 3p": 0.49}}, "structure": {"cell": {"a": 4.42, "c": 6.991}, "sites": [["Ca", "1a", 0, 0, 0], ["Ag", "1b", 0, 0, 0.5], ["Au", "2d", "1/3", "2/3", 0.2824], ["Al", "2d", "1/3", "2/3", 0.6748]], "relaxed_in": "r²SCAN", "starting_structure": "a calculated one from the Alexandria database"}, "ground_state": {"method": "r²SCAN", "program": "our DFT code", "energy_above_hull_meV_per_atom": 30, "magnetic_order": "none"}, "notes_on_the_results": {"notes": ["Within 1.5 eV of the Fermi level the density of states, per eV and atom and averaged over about 0.1 eV, is highest (0.39) at −0.75 eV. Within 1.5 eV of the Fermi level it is lowest (0.26) at +0.30 eV."]}, "run_times": {"this_property": ["Our DFT code, r²SCAN single point with density of states, 2 runs (6 atoms, 405 k-points, 2,890-point k-mesh for the density of states): 9 to 10 s each on 16 vCPUs (AMD EPYC).", "Of these, the runs added for the analysis of the shells (methods run: r²SCAN) used 2.4 vCPU-minutes.", "Of these, the runs added for the analysis of the Fermi level (methods run: r²SCAN) used 2.7 vCPU-minutes.", "A calculation may also rest on runs that weren't added for it."]}}